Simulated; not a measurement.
{"formula": "CsTiSe3", "space_group": "P-1", "property": "spin–orbit splittings at the band edges", "method": {"name": "r²SCAN with spin–orbit coupling", "program": "dft", "known_error": "In our tests on 11 semiconductors with no atom heavier than tellurium, r²SCAN's split-off energies were typically 5% under the measured ones (in Carrier and Wei, arXiv:cond-mat/0403409), while its gaps are usually too narrow, and its spin splittings have had only one test against measurement (Sakano et al., arXiv:1205.3005)."}, "notes": ["The bands, and so the gap, were made self-consistent with spin–orbit coupling, with no atom moved.", "The crystal has an inversion, which with time reversal keeps every level twofold, so no band's spins are split.", "Coordinates of k are in the reciprocal axes of the conventional cell."], "caution": "The crystal's structure or ground state is in some doubt; see the notes after the results.", "structure": {"cell": {"a": 6.605, "b": 6.875, "c": 8.066, "alpha": 91.42, "beta": 114.04, "gamma": 110.29}, "sites": [["Cs", "2i", 0.2246, 0.163, 0.3858], ["Ti", "2i", 0.2227, 0.507, 0.9326], ["Se", "2i", 0.1944, 0.6066, 0.6269], ["Se", "2i", 0.219, 0.6789, 0.2014], ["Se", "2i", 0.3507, 0.2177, 0.9789]], "relaxed_in": "r²SCAN+rVV10", "starting_structure": "a guess, made by putting other elements into another crystal's structure, and relaxing or resizing it with learned potentials"}, "values": {"r²SCAN_gap_without_the_coupling_eV": 0.95, "r²SCAN_gap_with_the_coupling_eV": 0.94, "valence_top_at": "zone-boundary point k = (0.5, −0.5, 0)", "conduction_bottom_at": "near k = (−0.52, 0.31, 0.49)", "valence_spin_splitting_meV": 0, "valence_spin_splitting_coefficient_α_eV_Å": 0, "conduction_spin_splitting_meV": 0, "conduction_spin_splitting_coefficient_α_eV_Å": 0}, "ground_state": {"method": "r²SCAN+rVV10", "program": "dft", "energy_above_hull_meV_per_atom": 10, "magnetic_order": "none"}, "notes_on_the_results": {"notes": ["Without the coupling, neither edge is a threefold level that lies clear of the other bands, so no split-off energy is given.", "The remaining notes are on the crystal's structure and ground state.", "The crystal's relaxation moved far from the starting structure.", "At its size, the gap in r²SCAN+rVV10 is typically 20 to 40% too narrow, by our tests, and can be under half the real one."]}, "run_times": {"this_property": ["r²SCAN single point (10 atoms, 36 k-points): 11 s on 4 vCPUs (Intel Xeon).", "r²SCAN single point (10 atoms, 144 k-points): 12 s on 16 vCPUs (Intel Xeon).", "r²SCAN single point with band energies, 2 runs (10 atoms, 80 k-points): 13 s (bands at 197 k-points) and 14 s (bands at 37 k-points) on 16 vCPUs (Intel Xeon).", "r²SCAN+SOC single point with band energies (10 atoms, 48 k-points, with a search for the band edges over many further k-points): 34 s on 16 vCPUs (Intel Xeon).", "Together these used 20 vCPU-minutes."]}}